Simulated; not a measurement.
{"formula": "RhPtBi6", "space_group": "C2/m", "property": "plasma frequency and Fermi velocity", "method": {"name": "r²SCAN+rVV10", "program": "The DFT code and BoltzTraP2 26.3.1", "known_error": "In our tests on 28 metals, its plasma frequencies missed the measured ones by 13% in the median and were mostly too high, most of all in the magnets Fe and FeSn, at 1.7 and 2.6 times the measured."}, "notes": ["BoltzTraP2 interpolated the bands from 2663 irreducible k-points. The sums over the Fermi surface are at 300 K, without spin–orbit coupling. The plasma frequency is Drude's, unscreened. All electrons are taken to have one mean free path λ, which isn't calculated. Correlations that make electrons heavier are left out."], "structure": {"cell": {"a": 13.79, "b": 9.754, "c": 9.75, "beta": 135}, "sites": [["Rh", "4e", 0.25, 0.25, 0], ["Pt", "4f", 0.25, 0.25, 0.5], ["Bi", "4i", 0.1563, 0, 0.3121], ["Bi", "4i", 0.1697, 0, 0.012], ["Bi", "8j", 0.0031, 0.343, 0.8403], ["Bi", "8j", 0.1569, 0.1629, 0.6599]], "relaxed_in": "r²SCAN+rVV10", "starting_structure": "a calculated one from the Alexandria database"}, "values": {"plasma_frequency_eV": 2.66, "rms_fermi_velocity_1e5_m_per_s": 3.68, "resistivity_times_mean_free_path_1e-16_ohm_m2": 28.5, "lowest_plasma_frequency_eV": 2.56, "highest_plasma_frequency_eV": 2.72, "resistivity_times_mean_free_path_along_best_axis_1e-16_ohm_m2": 27.2, "resistivity_times_mean_free_path_along_worst_axis_1e-16_ohm_m2": 30.5}, "ground_state": {"method": "r²SCAN+rVV10", "program": "dft", "energy_above_hull_meV_per_atom": 31, "magnetic_order": "none"}, "notes_on_the_results": {"notes": ["The plasma frequency is 2.72 eV at 5° from the normal to the ab plane, 2.68 along b and 2.56 at 5° from a, with a root mean square of 2.66. On their own k-mesh, these sums have 0.58 states per eV and atom at the Fermi level.", "The resistivity times λ is 27.2 × 10⁻¹⁶ Ω m² at 4° from the normal to the ab plane, 28.0 along b and 30.5 at 4° from a, with a harmonic mean of 28.5."]}, "run_times": {"this_property": ["r²SCAN+rVV10 single point with band energies, 11 runs (16 atoms, 105 k-points): from 16 s (bands at 55 k-points) to 4.1 min (bands at 1,025 k-points) on 16 vCPUs, summing to 16 min.", "BoltzTraP2, band interpolation and Boltzmann transport, 5 runs (16 atoms, 5 bands): from 2 s (55 irreducible k-points) to 30 s (2,663 irreducible k-points) on 4 vCPUs (Intel Xeon), summing to 45 s.", "Together these used 4.4 vCPU-hours."]}}